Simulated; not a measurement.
{"formula": "Zr3Cu4Ge2", "space_group": "P-62m", "property": "relaxed structure and formation energy", "method": {"name": "r²SCAN", "program": "dft", "known_error": "On alloys and other crystals with few anions or none in our tests, it missed measured formation enthalpies by 0.05 eV per atom and volumes by 1.5% on average."}, "notes": ["A learned potential took the relaxation's first steps, and DFT finished it. No distortion of lower symmetry was looked for, except any that an order of spins or orbitals brings, so the crystal may be unstable against one.", "The hull is built from a list of measured and predicted phases of these elements, in the same method. Most of those were relaxed by a learned potential and then loosely by DFT, which in a few left the potential's cell as it was.", "In our tests the cohesive energies of 22 transition metals missed by 0.4 eV per atom on average, and a compound carries its elements' errors in proportion.", "The states at the Fermi level are averaged over about 0.1 eV.", "A label such as Cu1 counts that element's sites, in the structure's order.", "The formation energy is relative to ω-Zr (lower in r²SCAN than its usual form), fcc Cu and diamond Ge.", "Our list of phases has no other structure of this formula, so none was compared."], "values": {"formation_energy_eV_per_atom": -0.53, "energy_above_hull_meV_per_atom": 0, "cohesive_energy_eV_per_atom": 5.02, "band_gap_eV": 0.0, "states_at_fermi_level_per_eV_per_atom": 0.36, "unenhanced_sommerfeld_coefficient_mJ_per_K2_per_mol_of_atoms": 0.85, "density_g_per_cm3": 7.85, "volume_Å3_per_atom": 15.81, "magnetic_order": "none", "dimensions_of_bonding": 3, "is_polar": false, "nearest_neighbours_Å": {"Cu–Ge": 2.5, "Cu–Cu": 2.52, "Zr–Cu": 2.61}, "neighbours": {"Zr": "7 Cu (1 at 2.61, 2 at 3.02 and 4 at 3.03 Å), 4 Ge at 2.79 Å and 4 Zr at 3.36 Å", "Cu1": "6 Cu at 2.52 Å and 3 Zr at 2.61 Å", "Cu2": "2 Ge at 2.50 Å, 4 Cu (2 at 2.52 and 2 at 2.64 Å) and 6 Zr (2 at 3.02 and 4 at 3.03 Å)", "Ge": "3 Cu at 2.50 Å and 6 Zr at 2.79 Å"}, "shortest_distances_of_other_pairs_Å": {"Ge–Ge": 3.7}, "lowest_mixture_of_other_formulas": [{"formula": "Zr14Cu51", "space_group": "P-6", "share_of_atoms": 0.405, "formation_energy_eV_per_atom": -0.176, "structure_is_from": "the Materials Project"}, {"formula": "ZrCuGe", "space_group": "I4/mmm", "share_of_atoms": 0.38, "formation_energy_eV_per_atom": -0.643, "structure_is_by_analogy": true}, {"formula": "Zr5Ge4", "space_group": "P4_12_12", "share_of_atoms": 0.215, "formation_energy_eV_per_atom": -0.921, "structure_is_from": "the Materials Project"}], "energy_above_that_mixture_meV_per_atom": -16}, "structure": {"cell": {"a": 6.404, "c": 4.007}, "sites": [["Zr", "3f", 0.4082, 0, 0], ["Cu", "1a", 0, 0, 0], ["Cu", "3g", 0.7617, 0, 0.5], ["Ge", "2d", "1/3", "2/3", 0.5]], "relaxed_in": "r²SCAN", "before_relaxation": {"source": "a calculated one from the Materials Project", "space_group": "P-62m", "cell": {"a": 6.405, "c": 4.005}, "sites": [["Zr", "3f", 0.4085, 0, 0], ["Cu", "1a", 0, 0, 0], ["Cu", "3g", 0.7614, 0, 0.5], ["Ge", "2d", "1/3", "2/3", 0.5]]}}, "notes_on_the_results": {"notes": ["The relaxed crystal is itself among the listed phases, one from the Materials Project, and the Materials Project or the COD lists a sample in its space group.", "No lower state came from starting with parallel spins."]}, "run_times": {"relaxation_and_ground_state": ["r²SCAN single point, 5 runs (9 atoms): from 7 s (324 k-points, light settings) to 33 s (324 k-points, spin-polarised, light settings) on 4 vCPUs (AMD EPYC), summing to 98 s.", "r²SCAN relaxation (9 atoms, 324 k-points, 5 steps): 44 s on 4 vCPUs (AMD EPYC).", "r²SCAN single point with band energies (9 atoms, 360 k-points, bands at 134 k-points): 29 s on 4 vCPUs (AMD EPYC).", "Together these used 11 vCPU-minutes."]}}